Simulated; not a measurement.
{"formula": "CaLaCoNbO6", "space_group": "Pc", "property": "effective masses", "method": {"name": "r²SCAN+U without spin–orbit coupling or phonons, as the bare bands' conductivity masses, averaged over each edge's carriers at 300 K", "program": "The DFT code and BoltzTraP2 26.3.1"}, "notes": ["A carrier's mass is the harmonic mean over directions.", "The distance to the next band is the least at one k-point, among the states within 0.1 eV of the edge.", "The moments are held in their order, which a real crystal may have lost at 300 K. Another order, even of nearly the same energy, can halve or double a heavy mass.", "These masses can depend strongly on the U, and with the same U two codes differed by a quarter in one of our tests. Real carriers in such a crystal may hop as small polarons, which are left out.", "The remaining notes are on the crystal's structure and ground state.", "In our tests on oxides, the gap in r²SCAN with a U missed measured ones by 0.5 eV on average, and was about as often too wide as too narrow.", "r²SCAN+U can choose the wrong magnetic order, or give one to a crystal that really has none."], "caution": "Some of these results are doubtful; see the notes after them.", "values": {"electron_mass_mₑ": 9.1, "electron_masses_by_direction_mₑ": {"along b": 3.9, "at 19° from the normal to the ab plane": 26, "at 19° from a": 30}, "electron_density_of_states_mass_mₑ": 6.9, "effective_density_of_conduction_states_at_300_K_per_cm3": 4.6e+20, "distance_to_the_next_conduction_band_of_its_spin_eV": 0.0, "hole_mass_mₑ": 6.3, "hole_masses_by_direction_mₑ": {"at 14° from the normal to the ab plane": 3.7, "along b": 7.4, "at 14° from a": 15}, "hole_density_of_states_mass_mₑ": 10, "effective_density_of_valence_states_at_300_K_per_cm3": 7.9e+20, "distance_to_the_next_valence_band_of_its_spin_eV": 0.0}, "structure": {"cell": {"a": 5.535, "b": 5.682, "c": 9.631, "beta": 124.93}, "sites": [["Ca", "2a", 0, 0.1965, 0], ["La", "2a", 0.4733, 0.2961, 0.4967], ["Co", "2a", 0.2339, 0.2513, 0.7484], ["Nb", "2a", 0.7329, 0.2464, 0.2465], ["O", "2a", 0.0649, 0.0468, 0.2926], ["O", "2a", 0.3978, 0.4435, 0.2018], ["O", "2a", 0.4852, 0.0361, 0.6982], ["O", "2a", 0.5884, 0.2768, 0.0056], ["O", "2a", 0.8895, 0.2168, 0.4907], ["O", "2a", 0.9784, 0.4652, 0.8007]], "relaxed_in": "r²SCAN+U (U = 2.3 eV on Co)", "starting_structure": "a calculated one from the Materials Project"}, "ground_state": {"method": "r²SCAN+U", "program": "dft", "energy_above_hull_meV_per_atom": 0, "magnetic_order": "antiferromagnetic"}, "notes_on_the_results": {"notes": ["Two bands of one spin meet at the valence top, to within 5 meV.", "The magnetic cell is twice as large as the crystal's primitive cell. That folds the bands, so the next band can be the same one, brought from another wavevector."], "on_the_method": {"known_error": "We have no test on magnets or on bands as narrow as its electrons' and holes', whose masses depend strongly on the functional and the U, and whose real carriers often hop as small polarons."}}, "run_times": {"this_property": ["r²SCAN+U single point with band energies, 8 runs (40 atoms, 80 k-points, spin-polarised): from 83 s (bands at 39 k-points) to 4.5 min (bands at 160 k-points) on 16 vCPUs (AMD EPYC), summing to 29 min.", "BoltzTraP2, band interpolation and Boltzmann transport (40 atoms, 32 bands, 393 irreducible k-points): 11 s on 4 vCPUs (AMD EPYC).", "Together these used 7.7 vCPU-hours."]}}